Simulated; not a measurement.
{"molecule": "NbOCl3", "what": "How trichlorooxoniobium ionises, takes up an electron and breaks into ions, in the gas", "formula": "Cl3NbO", "about": "Each species is calculated as one molecule in vacuum, in its lowest form found. Molecules are chosen to fill series, and some have never been made.", "series": ["The ions of MOCl3, in the gas", "The ions of Nb(O)X3, in the gas", "The ions of NbOClₙ, in the gas", "Ions by the loss of O from MOCl3, in the gas", "Ions by the loss of O from Nb(O)X3, in the gas", "Ions by the loss of O from NbOClₙ, in the gas", "Ions by the loss of Cl from MOCl3, in the gas", "Ions by the loss of X from Nb(O)X3, in the gas", "Ions by the loss of Cl from NbOClₙ, in the gas"], "method": {"program": "PySCF 2.15.1, with density fitting. Our own code converges most of its orbitals, by direct minimisation, moves the atoms, and does some of its sums in a faster order.", "structures": "Relaxed in ωB97X-D3(BJ) and def2-TZVP (def2-SVP on C and H past 12 atoms), with core potentials beyond Kr, and with diffuse s and p functions for an anion. Differences of its forces gave the harmonic vibrations. Hirshfeld's charges and spins rest on spherical, spin-restricted Hartree–Fock atoms in their ground configurations, with fractional fillings.", "search": "A neutral's shapes, conformers and spins were searched with the learned potential OrbMol-v2, and then with DFT. Each ion was relaxed in its likely spins, first in def2-SVP, from the neutral's structure, from forms that the potential proposed and, with up to 8 atoms, from stretched and bent ones. It's the lowest form that any start reached, even if its bonds changed. Other isomers weren't searched for, and may lie lower.", "energies": "Differences of single points on those structures, with all electrons and scalar relativity (X2C), in x2c-TZVPPall with diffuse s, p and d functions (on H, x2c-TZVPall with a diffuse s). Each electronic state is the lowest found in ωB97X-D3(BJ), and the other methods start from it. Open shells are unrestricted, and so is a singlet where that was found to lower it. The main method is ωB97M-V, whose VV10 term is added after convergence, and B2GP-PLYP is a double hybrid. Each species has the spin that is lowest in ωB97M-V, unless all three other functionals put another lower. PBE0, and r²SCAN more so, tend to spread a hole or an extra electron too widely, which makes such ions too stable. An anion counts only if it holds its electron, in ωB97M-V and at its own structure, since the energy of one that doesn't depends on the basis.", "CCSD(T)": "On BHandHLYP's determinant of the same state, in x2c-QZVPPall with diffuse s to f functions (on H, x2c-TZVPPall with diffuse s and p). The empty orbitals are cut to the natural ones with fillings over about 10⁻⁴, and MP2 adds the rest. The valence is correlated, with the outer core of groups 1 to 12 and the filled d shell of groups 13 and 14. It isn't extrapolated to a complete basis.", "shared_terms": "Every method's value includes the same spin–orbit shift, from two-component X2C with Boettger's screening, in a split-valence basis, with 30% exact and 70% non-collinear Slater exchange, whose spin part is scaled where a transition metal's spin would otherwise change. In tests that scaling itself lowered a state by up to 0.14 eV (2% of an ionisation energy), and which states had it isn't recorded. The shift can also miss much of a degenerate level's lowering, which matters most in small radicals of heavy metals. Adiabatic values and thresholds are for 0 K, with the same unscaled zero-point energies. Vertical ones have none. An affinity is positive where the anion lies below the neutral.", "neutrals_whose_search_was_refined_in_PBE0-D3(BJ)_in_dft": ["NbOCl3", "NbCl3", "NbOCl2"]}, "checks_against_measurements": ["On 24 measured vertical ionisation energies of transition metals' compounds (d⁰ and d¹⁰ halides and oxides, metallocenes and two carbonyls), ωB97M-V is off by a mean of 0.22 eV (2.3%), which passes the limit of 5% that was set beforehand, as do its trends. It had no case like this one, so this counts as unchecked.", "On 23 measured adiabatic ionisation energies of transition metals' compounds (small oxides, carbonyls, Cp compounds and three monofluorides), ωB97M-V is off by a mean of 0.22 eV (2.9%), which passes the limit of 5% that was set beforehand, as do its trends. It had no case like this one, so this counts as unchecked.", "On 36 measured adiabatic electron affinities of transition metals' compounds (mostly oxides and carbonyls, with only two halides), ωB97M-V is off by a mean of 0.20 eV (9.8%), which passes the limit of 12% that was set beforehand, as do its trends. It had no case like this one, so this counts as unchecked.", "On 14 measured vertical detachment energies (two thirds of them of metal halides' closed-shell anions), ωB97M-V is off by a mean of 0.13 eV (2.7%), but that is too few to judge. It gave no value for 1 more. Its mean signed error is -2.0%, and its largest is 0.22 eV. Its differences between related molecules are 17% off, and 5 of the 5 that are clearly not zero have the right sign. The other methods' mean errors are PBE0-D3(BJ) 11.1% on 14, r²SCAN-D4 15.0% on 14, B2GP-PLYP-D3(BJ) 5.4% on 14, CCSD(T) 1.2% on 14.", "On 16 measured thresholds of dissociative ionisation (of halomethanes, three hydrides and three carbonyls), ωB97M-V is off by a mean of 0.25 eV (2.1%), which passes the limit of 3% that was set beforehand, as do its trends. It had no case like this one, so this counts as unchecked.", "Vertical affinities and the other thresholds have no check of their own."], "check_of_the_search": "120 of these molecules, of up to 25 atoms, were drawn at random and calculated again from other starts, with twice the search. Of 63 main-group ones, 59 kept their ionisation energies and adiabatic affinity within 0.05 eV (about 0.5% of an ionisation energy), and in 1 a value changed by over 0.2 eV or only one search found the ion. Of 57 with a transition metal, 54 kept their ionisation energies and adiabatic affinity within 0.05 eV (about 0.5% of an ionisation energy), and in none a value changed by over 0.2 eV or only one search found the ion.", "check_in_a_second_code": "Psi4 1.11 repeated ωB97M-V's single points for 56 small molecules drawn at random, from its own first guess and with no search for the electronic state. Of 99 adiabatic ionisation energies and affinities, 88 agree within 0.02 eV (about 0.2% of an ionisation energy, or 1% of an affinity), and 9 differ by over 0.1 eV. In 8 of those Psi4's total energies are the higher, as they would be if it stopped in a higher state. The median difference is 0.3 meV. ", "doubts": ["Some of these results are doubtful; see the notes after them."], "ionisation": {"vertical_ionisation_energy": {"eV": {"ωB97M-V": 12.13, "PBE0-D3(BJ)": 11.72, "r²SCAN-D4": 11.41, "B2GP-PLYP-D3(BJ)": 12.36, "CCSD(T)": 12.14}, "agreement": "They agree on its sign, and span 0.95 eV (8% of ωB97M-V's).", "of_which_eV": {"spin–orbit": -0.02}}, "adiabatic_ionisation_energy": {"eV": {"ωB97M-V": 11.64, "PBE0-D3(BJ)": 11.43, "r²SCAN-D4": 11.31, "B2GP-PLYP-D3(BJ)": 11.84, "CCSD(T)": 11.83}, "agreement": "They agree on its sign, and span 0.53 eV (5% of ωB97M-V's).", "of_which_eV": {"zero-point": -0.02, "spin–orbit": 0.0}}, "the_ion's_relaxation_from_the_neutral's_structure_in_ωB97M-V_eV": -0.48, "the_orbital_that_is_emptied_in_ωB97M-V": {"percent_on": {"Cl 3p": 69, "O 2p": 29}, "rms_radius_Å": 2.0, "without_that_electron_it_is_a": "doublet"}}, "attachment": {"vertical_electron_affinity": {"eV": {"ωB97M-V": 1.73, "PBE0-D3(BJ)": 1.63, "r²SCAN-D4": 1.43, "B2GP-PLYP-D3(BJ)": 1.45, "CCSD(T)": 1.55}, "agreement": "They agree on its sign, and span 0.30 eV (17% of ωB97M-V's).", "of_which_eV": {"spin–orbit": 0.01}}, "adiabatic_electron_affinity": {"eV": {"ωB97M-V": 2.33, "PBE0-D3(BJ)": 2.16, "r²SCAN-D4": 2.0, "B2GP-PLYP-D3(BJ)": 2.06, "CCSD(T)": 2.17}, "agreement": "They agree on its sign, and span 0.33 eV (14% of ωB97M-V's).", "of_which_eV": {"zero-point": 0.04, "spin–orbit": 0.0}}, "anion's_vertical_detachment_energy": {"eV": {"ωB97M-V": 2.8, "PBE0-D3(BJ)": 2.65, "r²SCAN-D4": 2.41, "B2GP-PLYP-D3(BJ)": 2.46, "CCSD(T)": 2.58}, "agreement": "They agree on its sign, and span 0.39 eV (14% of ωB97M-V's).", "of_which_eV": {"spin–orbit": 0.0}}, "the_ion's_relaxation_from_the_neutral's_structure_in_ωB97M-V_eV": -0.58, "the_extra_electron's_orbital_in_the_relaxed_anion_in_ωB97M-V": {"percent_on": {"Nb 4d": 69, "Cl 3p": 22, "beyond the free atoms' filled and partly filled shells": 6}, "rms_radius_Å": 1.6, "without_that_electron_it_is_a": "singlet"}}, "breaking": {"a_threshold_is": "The least energy that an electron has to bring, for two parts at rest in their lowest forms. An ion can appear later than that, since no barrier or rate of breaking is calculated, and attachment happens only at the molecule's resonances, which aren't calculated either. A negative threshold means that the step gives out energy. To break a bond into neutrals or an ion pair, an electron usually has to excite the molecule first, which can take several eV more than the energy given. Only the breaks that are listed were calculated, and another, such as one within a ligand or the loss of H2 or HX, may need less.", "breaks": [{"parts": [{"species": "NbCl3", "name": "niobium trichloride", "spins": {"NbCl3": "triplet", "NbCl3⁺": "doublet", "NbCl3⁻": "quartet"}, "in_ωB97M-V_eV": {"adiabatic ionisation energy": 8.1, "adiabatic electron affinity": 2.17}}, {"species": "O", "name": "oxygen atom", "spins": {"O": "triplet", "O⁺": "quartet", "O⁻": "doublet"}, "in_ωB97M-V_eV": {"adiabatic ionisation energy": 13.79, "adiabatic electron affinity": 1.47}}], "thresholds": [{"bond dissociation energy at 0 K": "NbOCl3 → NbCl3 + O", "eV": {"ωB97M-V": 7.3, "PBE0-D3(BJ)": 7.29, "r²SCAN-D4": 7.67, "B2GP-PLYP-D3(BJ)": 7.76, "CCSD(T)": 7.66}, "agreement": "They agree on its sign, and span 0.47 eV (6% of ωB97M-V's).", "of_which_eV": {"zero-point": -0.11, "spin–orbit": -0.01}}, {"dissociative ionisation": "e⁻ + NbOCl3 → NbCl3⁺ + O + 2 e⁻", "eV": {"ωB97M-V": 15.4, "PBE0-D3(BJ)": 15.3, "r²SCAN-D4": 15.53, "B2GP-PLYP-D3(BJ)": 15.66, "CCSD(T)": 15.64}, "agreement": "They agree on its sign, and span 0.36 eV (2% of ωB97M-V's).", "of_which_eV": {"zero-point": -0.09, "spin–orbit": 0.0}, "dissociation_energy_of_NbOCl3⁺_into_these_in_ωB97M-V_eV": 3.76}, {"dissociative ionisation": "e⁻ + NbOCl3 → NbCl3 + O⁺ + 2 e⁻", "eV": {"ωB97M-V": 21.08, "PBE0-D3(BJ)": 21.12, "r²SCAN-D4": 21.36, "B2GP-PLYP-D3(BJ)": 21.41, "CCSD(T)": 21.16}, "agreement": "They agree on its sign, and span 0.33 eV (2% of ωB97M-V's).", "of_which_eV": {"zero-point": -0.11, "spin–orbit": -0.01}, "dissociation_energy_of_NbOCl3⁺_into_these_in_ωB97M-V_eV": 9.44}, {"dissociative attachment": "e⁻ + NbOCl3 → NbCl3⁻ + O", "eV": {"ωB97M-V": 5.13, "PBE0-D3(BJ)": 5.18, "r²SCAN-D4": 5.65, "B2GP-PLYP-D3(BJ)": 5.71, "CCSD(T)": 5.54}, "agreement": "They agree on its sign, and span 0.58 eV (11% of ωB97M-V's).", "of_which_eV": {"zero-point": -0.13, "spin–orbit": 0.0}, "dissociation_energy_of_NbOCl3⁻_into_these_in_ωB97M-V_eV": 7.46}, {"dissociative attachment": "e⁻ + NbOCl3 → NbCl3 + O⁻", "eV": {"ωB97M-V": 5.83, "PBE0-D3(BJ)": 5.92, "r²SCAN-D4": 6.18, "B2GP-PLYP-D3(BJ)": 6.38, "CCSD(T)": 6.27}, "agreement": "They agree on its sign, and span 0.55 eV (9% of ωB97M-V's).", "of_which_eV": {"zero-point": -0.11, "spin–orbit": -0.01}, "dissociation_energy_of_NbOCl3⁻_into_these_in_ωB97M-V_eV": 8.16}, {"ion pair": "e⁻ + NbOCl3 → NbCl3⁺ + O⁻ + e⁻", "eV": {"ωB97M-V": 13.93, "PBE0-D3(BJ)": 13.93, "r²SCAN-D4": 14.04, "B2GP-PLYP-D3(BJ)": 14.29, "CCSD(T)": 14.25}, "agreement": "They agree on its sign, and span 0.36 eV (3% of ωB97M-V's).", "of_which_eV": {"zero-point": -0.09, "spin–orbit": 0.0}}]}, {"parts": [{"species": "NbOCl2", "name": "dichlorooxoniobium", "spins": {"NbOCl2": "doublet", "NbOCl2⁺": "singlet", "NbOCl2⁻": "triplet"}, "in_ωB97M-V_eV": {"adiabatic ionisation energy": 8.73, "adiabatic electron affinity": 2.16}}, {"species": "Cl", "name": "chlorine atom", "spins": {"Cl": "doublet", "Cl⁺": "triplet", "Cl⁻": "singlet"}, "in_ωB97M-V_eV": {"adiabatic ionisation energy": 12.99, "adiabatic electron affinity": 3.59}}], "thresholds": [{"bond dissociation energy at 0 K": "NbOCl3 → NbOCl2 + Cl", "eV": {"ωB97M-V": 4.4, "PBE0-D3(BJ)": 4.47, "r²SCAN-D4": 4.61, "B2GP-PLYP-D3(BJ)": 4.55, "CCSD(T)": 4.46}, "agreement": "They agree on its sign, and span 0.21 eV (5% of ωB97M-V's).", "of_which_eV": {"zero-point": -0.06, "spin–orbit": -0.04}}, {"dissociative ionisation": "e⁻ + NbOCl3 → NbOCl2⁺ + Cl + 2 e⁻", "eV": {"ωB97M-V": 13.13, "PBE0-D3(BJ)": 13.1, "r²SCAN-D4": 13.14, "B2GP-PLYP-D3(BJ)": 13.09, "CCSD(T)": 13.12}, "agreement": "They agree on its sign, and span 0.05 eV (0% of ωB97M-V's).", "of_which_eV": {"zero-point": -0.03, "spin–orbit": -0.04}, "dissociation_energy_of_NbOCl3⁺_into_these_in_ωB97M-V_eV": 1.49}, {"dissociative ionisation": "e⁻ + NbOCl3 → NbOCl2 + Cl⁺ + 2 e⁻", "eV": {"ωB97M-V": 17.38, "PBE0-D3(BJ)": 17.44, "r²SCAN-D4": 17.64, "B2GP-PLYP-D3(BJ)": 17.44, "CCSD(T)": 17.36}, "agreement": "They agree on its sign, and span 0.28 eV (2% of ωB97M-V's).", "of_which_eV": {"zero-point": -0.06, "spin–orbit": -0.01}, "dissociation_energy_of_NbOCl3⁺_into_these_in_ωB97M-V_eV": 5.74}, {"dissociative attachment": "e⁻ + NbOCl3 → NbOCl2⁻ + Cl", "eV": {"ωB97M-V": 2.23, "PBE0-D3(BJ)": 2.35, "r²SCAN-D4": 2.59, "B2GP-PLYP-D3(BJ)": 2.55, "CCSD(T)": 2.39}, "agreement": "They agree on its sign, and span 0.36 eV (16% of ωB97M-V's).", "of_which_eV": {"zero-point": -0.08, "spin–orbit": -0.04}, "dissociation_energy_of_NbOCl3⁻_into_these_in_ωB97M-V_eV": 4.57}, {"dissociative attachment": "e⁻ + NbOCl3 → NbOCl2 + Cl⁻", "eV": {"ωB97M-V": 0.81, "PBE0-D3(BJ)": 0.95, "r²SCAN-D4": 1.04, "B2GP-PLYP-D3(BJ)": 1.04, "CCSD(T)": 0.94}, "agreement": "They agree on its sign, and span 0.23 eV (28% of ωB97M-V's).", "of_which_eV": {"zero-point": -0.06, "spin–orbit": 0.0}, "dissociation_energy_of_NbOCl3⁻_into_these_in_ωB97M-V_eV": 3.14}, {"ion pair": "e⁻ + NbOCl3 → NbOCl2⁺ + Cl⁻ + e⁻", "eV": {"ωB97M-V": 9.54, "PBE0-D3(BJ)": 9.58, "r²SCAN-D4": 9.57, "B2GP-PLYP-D3(BJ)": 9.58, "CCSD(T)": 9.6}, "agreement": "They agree on its sign, and span 0.06 eV (1% of ωB97M-V's).", "of_which_eV": {"zero-point": -0.03, "spin–orbit": 0.0}}]}], "notes": ["In ωB97M-V the lowest dissociative ionisation here is e⁻ + NbOCl3 → NbOCl2⁺ + Cl + 2 e⁻, at 13.13 eV. It's the lowest in the other methods too.", "In ωB97M-V the lowest dissociative attachment here is e⁻ + NbOCl3 → NbOCl2 + Cl⁻, at 0.81 eV. It's the lowest in the other methods too."]}, "structures": [{"species": "NbOCl3", "spin": "singlet", "in_ωB97X-D3(BJ)": {"parts": [{"part": "Nb", "count": 1, "Hirshfeld_charge_e": 0.82}, {"part": "O", "count": 1, "distances_Å": {"Nb–O": 1.669}, "Hirshfeld_charge_e": -0.34}, {"part": "Cl", "count": 3, "distances_Å": {"Nb–Cl": 2.271}, "Hirshfeld_charge_e": -0.16}], "angles_degrees": {"Cl–Nb–Cl": [111], "Cl–Nb–O": [108]}, "zero_point_energy_eV": 0.201, "harmonic_wavenumbers_cm⁻¹": "107 108 134 227 229 415 465 465 1090", "atoms_Å": "Nb 0.000 0.000 0.000; O 1.215 -0.922 -0.678; Cl 0.758 2.133 0.174; Cl -0.473 -0.862 2.046; Cl -1.810 -0.113 -1.366"}}, {"species": "NbOCl3⁺", "spin": "doublet", "⟨S²⟩_in_ωB97M-V": 0.76, "starts_relaxed": {"by the learned potential": 22, "by DFT": 10}, "in_ωB97X-D3(BJ)": {"parts": [{"part": "Nb", "count": 1, "Hirshfeld_charge_e": 0.95, "Hirshfeld_spin": -0.01}, {"part": "O", "count": 1, "distances_Å": {"Nb–O": 1.858}, "Hirshfeld_charge_e": -0.09, "Hirshfeld_spin": 0.89}, {"part": "Cl", "count": 2, "distances_Å": {"Nb–Cl": 2.193}, "Hirshfeld_charge_e": 0.03, "Hirshfeld_spin": 0.01}, {"part": "Cl", "count": 1, "distances_Å": {"Nb–Cl": 2.187}, "Hirshfeld_charge_e": 0.07, "Hirshfeld_spin": 0.1}], "angles_degrees": {"Cl–Nb–Cl": [109, 112], "Cl–Nb–O": [105, 109]}, "zero_point_energy_eV": 0.178, "harmonic_wavenumbers_cm⁻¹": "62 108 128 157 165 472 512 526 736", "atoms_Å": "Nb 0.000 0.000 0.000; O 1.693 -0.248 -0.725; Cl -0.158 2.053 0.754; Cl -0.272 -1.404 1.662; Cl -1.385 -0.381 -1.649"}}, {"species": "NbOCl3⁻", "spin": "doublet", "⟨S²⟩_in_ωB97M-V": 0.75, "starts_relaxed": {"by the learned potential": 22, "by DFT": 9}, "in_ωB97X-D3(BJ)": {"parts": [{"part": "Nb", "count": 1, "Hirshfeld_charge_e": 0.58, "Hirshfeld_spin": 0.83}, {"part": "O", "count": 1, "distances_Å": {"Nb–O": 1.698}, "Hirshfeld_charge_e": -0.46, "Hirshfeld_spin": -0.02}, {"part": "Cl", "count": 2, "distances_Å": {"Nb–Cl": 2.395}, "Hirshfeld_charge_e": -0.38, "Hirshfeld_spin": 0.08}, {"part": "Cl", "count": 1, "distances_Å": {"Nb–Cl": 2.392}, "Hirshfeld_charge_e": -0.35, "Hirshfeld_spin": 0.03}], "angles_degrees": {"Cl–Nb–Cl": [97, 111], "Cl–Nb–O": [109, 118]}, "zero_point_energy_eV": 0.163, "harmonic_wavenumbers_cm⁻¹": "55 80 107 118 199 334 349 372 1016", "atoms_Å": "Nb 0.000 0.000 0.000; O 1.124 -0.961 -0.834; Cl 0.736 2.279 -0.031; Cl -0.624 -0.669 2.211; Cl -1.941 0.297 -1.371"}}], "notes_on_the_results": {"doubts": ["ωB97M-V is 0.44 eV from CCSD(T) for e⁻ + NbOCl3 → NbCl3 + O⁻ (and over 0.35 eV for 2 more thresholds), so the main value is unsure.", "CCSD(T) is unsure, since its triples move it by 0.86 eV for e⁻ + NbOCl3 → NbCl3⁻ + O (and over 0.6 eV for 2 more thresholds).", "The singlet of NbOCl2⁻ lies too close to its triplet to be sure of its spin."]}, "run_times": ["ωB97X-D3(BJ) relaxations of a neutral species, with its vibrations, and its single points in four functionals and with spin–orbit coupling, and its ions at that structure, its Hartree–Fock orbitals and its dipole in small fields, in PySCF, 5 runs (1 to 5 atoms): 20 to 904 s each on 4 vCPUs (AMD EPYC, Intel Xeon).", "CCSD(T) in a quadruple-zeta basis, in PySCF, 18 runs (4 to 5 atoms): 91 to 1,967 s each on 16 vCPUs (AMD EPYC, Intel Xeon).", "search over the ions' shapes, conformers and spins, with the learned potential OrbMol-v2, 3 runs (4 to 5 atoms): 18 to 23 s each on 4 vCPUs (AMD EPYC, Intel Xeon).", "ωB97X-D3(BJ) relaxations of a cation, with its vibrations, and its single points in four functionals and with spin–orbit coupling, in PySCF, 5 runs (1 to 5 atoms): 7 to 1,243 s each on 4 vCPUs (AMD EPYC).", "ωB97X-D3(BJ) relaxations of an anion, with its vibrations, and its single points in four functionals and with spin–orbit coupling, in PySCF, 5 runs (1 to 5 atoms): 10 to 942 s each on 4 vCPUs (AMD EPYC).", "CCSD(T) in a quadruple-zeta basis, in PySCF, 6 runs (1 atoms): 5 to 10 s each on 4 vCPUs (AMD EPYC)."]}